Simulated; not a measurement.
{"formula": "Fe3GaB", "space_group": "C2/m", "property": "magnetic moments under pressure", "method": {"name": "r²SCAN, from cells of slightly less and more volume with the shape and atoms relaxed, at 0 K", "program": "dft", "known_error": "In our tests of r²SCAN on three strongly magnetic metals, the net moment's fall with pressure was within 12% of the measured one in two of them, but three times too small in YFe₂, and in 29 crystals whose d ln m/d ln V was 1 or more, another meta-GGA found no magnetic order in half, and typically differed by a factor of two in the rest."}, "notes": ["The remaining notes are on the crystal's structure and ground state.", "r²SCAN puts the magnetic metals Cr, Fe and Co too low in energy beside many of their compounds, so one that has been made can seem unstable, most of all where that element is among its competing phases.", "r²SCAN can give a metal moments that are too large, or that the real one lacks, and can choose the wrong order."], "values": {"log_moment_slope_with_log_volume": 0.66, "hydrostatic_bulk_modulus_GPa": 163}, "structure": {"cell": {"a": 9.561, "b": 2.896, "c": 7.969, "beta": 91.63}, "sites": [["Fe", "4i", 0.0527, 0, 0.3626], ["Fe", "4i", 0.2343, 0, 0.6362], ["Fe", "4i", 0.4338, 0, 0.1601], ["Ga", "4i", 0.1591, 0, 0.0891], ["B", "4i", 0.4117, 0, 0.4471]], "relaxed_in": "r²SCAN", "starting_structure": "a calculated one from the Alexandria database"}, "ground_state": {"method": "r²SCAN", "program": "dft", "energy_above_hull_meV_per_atom": 84, "magnetic_order": "antiferromagnetic"}, "notes_on_the_results": {"notes": ["With 2% less and more volume (steps of 0.02 in ln V), and the shape and atoms relaxed, in the same magnetic order, the pressure changes by +3.41 and −3.09 GPa, which is a bulk modulus of 163 GPa. Each 1% of volume changes a by 0.27%, b by 0.38% and c by 0.35%, and the angles too.", "The integral of the spin density's size, which is 1.64 μB per atom, changes by −1.33% when squeezed and by +1.29% when stretched, so d ln m/d ln V is 0.66."]}, "run_times": {"this_property": ["r²SCAN relaxation in a fixed cell, 7 runs (20 atoms, 432 k-points, spin-polarised): from 44 s (2 steps) to 81 s (4 steps) on 16 vCPUs (AMD EPYC), summing to 7.8 min."]}}